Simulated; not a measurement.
{"formula": "KI", "space_group": "Fm-3m", "property": "a first look at the phonon spectrum and its stability", "method": {"name": "harmonic phonons in a learned potential, starting from the crystal as relaxed in r²SCAN+rVV10", "program": "the learned potential PET-OMat", "settings": {"potential": "PET-OMat"}, "run_in": "PET-OMat", "by_quantity": ["standard entropy: PET-OMat, harmonic, on a structure that the potential relaxed and DFT didn't, at 298 K", "heat capacity: PET-OMat, harmonic, at constant volume, on a structure that the potential relaxed and DFT didn't, at 298 K", "highest phonon at Γ without LO–TO splitting: PET-OMat, harmonic, on a structure that the potential relaxed and DFT didn't"], "in_general": "The potential, and not DFT, relaxes the crystal. Force constants come from moving each atom in a supercell. A potential has no electric fields or spins, so the LO–TO splitting is missing. In PET-MAD, 14 of 217 non-magnetic crystals known at room temperature have imaginary modes, and nine in ten of the stable ones' entropies lie within 8% of measured ones (CRC Handbook; Robie and Hemingway, 1995). The potential gives the forces, and no DFT is run. Our own scripts relax the crystal, and find the force constants and frequencies at the calculated wavevectors. phonopy interpolates, and the scripts sum over its modes."}, "notes": ["Dispersion: every mode's frequency in cm⁻¹ along three lines from Γ, in the reciprocal axes of the conventional cell, up to the wave that doubles the primitive cell. A point with * is interpolated."], "structure": {"cell": {"a": 7.006}, "sites": [["K", "4a", 0, 0, 0], ["I", "4b", 0.5, 0.5, 0.5]], "relaxed_in": "r²SCAN+rVV10", "starting_structure": "a measured one from the Crystallography Open Database"}, "values": {"has_no_imaginary_phonon_by_a_learned_potential": true, "lowest_optical_phonon_at_Γ_(negative_if_imaginary)_by_a_learned_potential_in_cm⁻¹": 87, "highest_phonon_at_Γ_without_the_LO_shift_by_a_learned_potential_in_cm⁻¹": 87, "lowest_phonon_among_the_waves_that_double_the_cell_(negative_if_imaginary)_by_a_learned_potential_in_cm⁻¹": 30, "most_imaginary_phonon_(negative_or_0_if_there_is_none)_by_a_learned_potential_in_cm⁻¹": 0, "top_of_the_phonon_spectrum_by_a_learned_potential_in_cm⁻¹": 126, "mean_phonon_frequency_by_a_learned_potential_in_cm⁻¹": 68, "ratio_of_the_lowest_phonon_gap's_upper_edge_to_its_lower_(1_if_there_is_no_gap)_by_a_learned_potential": 1.24, "zero-point_energy_by_a_learned_potential_in_meV_per_atom": 12.6, "vibrational_entropy_at_298_K_by_a_learned_potential_in_J/(K·mol_of_atoms)": 55.4, "harmonic_heat_capacity_at_298_K_by_a_learned_potential_in_J/(K·mol_of_atoms)": 24.7}, "notes_on_the_results": {"notes": ["Harmonic phonons in the learned potential PET-OMat, which learned PBE, from moving each atom in a supercell at least 20 Å across. The potential itself relaxed the crystal, to 46.39 Å³ per atom, and every value here is for that structure, which DFT didn't relax. The potential has no electric fields, so a polar insulator's LO–TO splitting is missing, and the top of its spectrum may be too low.", "Stability: no mode is imaginary at the wavevectors that were calculated, and the interpolation finds none between them, though it can miss a weak instability to a uniform strain.", "At Γ the optical modes are at 87 (×3) cm⁻¹. The whole spectrum's top is 126 cm⁻¹.", "On the zone's boundary, where a wave doubles the cell, the lowest mode at each point is 30 cm⁻¹ at X and 46 cm⁻¹ at L. The softest has 80% of its kinetic energy on I and 20% on K, and moves the atoms mostly across the wavevector.", "Branches, with each element's share of their kinetic energy: 3 from 0 to 63 cm⁻¹ (89% I, 11% K); 3 from 78 to 126 cm⁻¹ (89% K, 11% I). The gap between them is 15 cm⁻¹ wide, and the frequency of its upper edge is 1.24 times that of its lower edge.", "The mean frequency is 68 cm⁻¹. By element it is 87 for K and 49 for I. At 298 K the root-mean-square displacement along one axis is 0.204 Å for K and 0.195 Å for I.", "The zero-point energy is 12.6 meV per atom, and the vibrational free energy, with it, is −93 meV per atom at 298 K, −297 at 600 K and −627 at 1000 K. At 298 K the entropy is 55.4 and the heat capacity at constant volume 24.7 J/(K·mol of atoms), which is 99% of 3R. These leave out anharmonicity, thermal expansion and any part of the electrons or spins.", "Along (ζ, 0, 0), ζ = 0: 0 (×3), 87 (×3); ζ = 1/4*: 13 (×2), 31, 89 (×2), 100; ζ = 1/2: 22 (×2), 54, 89 (×2), 105; ζ = 3/4*: 28 (×2), 59, 89 (×2), 97; ζ = 1: 30 (×2), 51, 90 (×2), 95.", "Along (ζ, ζ, 0), ζ = 0: as above; ζ = 1/4*: 20, 27, 37, 82, 91, 113; ζ = 1/2: 34, 46, 58, 79, 91, 109; ζ = 3/4*: 39, 45, 49, 87, 93, 96; ζ = 1: 30 (×2), 51, 90 (×2), 95.", "Along (ζ, ζ, ζ), ζ = 0: as above; ζ = 1/8*: 16 (×2), 23, 87 (×2), 103; ζ = 1/4: 31 (×2), 42, 84 (×2), 123; ζ = 3/8*: 42 (×2), 57, 80 (×2), 124; ζ = 1/2: 46 (×2), 63, 79 (×2), 119."]}, "run_times": {"this_calculation": ["The learned potential PET-OMat, relaxation, and finite-displacement phonons in a supercell (128 atoms, 12 displacements): 16 s on 4 vCPUs (AMD EPYC).", "phonopy, phonon spectrum and thermal properties from given force constants (2 atoms): 1 s on 4 vCPUs (AMD EPYC).", "phonopy, phonon dispersion from given force constants (2 atoms): 1 s on 4 vCPUs (AMD EPYC).", "Together these used 72 vCPU-seconds."]}}